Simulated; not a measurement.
{"material": "TaIr₃ on 6H-SiC(0001)", "family": "contacts to silicon carbide", "design": {"semiconductor": "6H-SiC", "face": "(0001)", "contact": "TaIr3"}, "name": "TaIr₃ on 6H-SiC(0001)", "semiconductor": "6H-SiC", "semiconductor_face": "(0001)", "contact": "TaIr3", "contact_structure": "relaxed from COD 1538001", "contact_space_group": "Pm-3m", "spin": "none, so any magnetic order is left out", "terminating_element": null, "segregated_element": null, "method": "Periodic cells of alternating semiconductor and contact, each with two interfaces and its own orientation of the contact, which takes the strain. The learned potential PET-MAD chose each cell's endings and arrangement. Our DFT code then relaxed all but the semiconductor's middle in r²SCAN (PAW, 480 eV). A barrier joins r²SCAN's Fermi level to the bulk's HSE06 band edges through the electrostatic potential in that middle, with spin–orbit coupling in the valence edge. It is the named face's, and the interface energy is the mean of that face's and the opposite one's. The interface energy is against the bulk semiconductor and the strained contact, whose strain energy is the learned potential's, at the chemical potentials given, which are in the middle of any range that is left free, and against the pure element for any added atoms. That with no reservoir has each cell at the potentials that favour it least, of those that the two crystals allow. A relaxation has settled once its forces are under 0.12 eV/Å and the next step promises under 0.03 eV, or once they are under 0.35 eV/Å and two steps have gained under 0.03 eV.", "check_against_measurements": {"summary": "This method failed its comparison with measurements on such contacts. Against 8 published barriers of cleanly laid or reacted contacts on bare 6H-SiC, it was 0.39 eV off (root mean square), and 0.18 eV too high on average. Seven more, on oxygen-covered 3C-SiC, were 0.71 eV too low. Over all 15, the difference between two contacts was 0.51 eV off, which is worse than the 0.41 eV of predicting none, and had the right sign in only 12 of 23 pairs that differ by 0.2 eV or more. Most compounds, and interface energies, are unchecked. The calculated gaps are 0.11 to 0.14 eV under the measured ones in Hara's thesis (Kyoto University). So these values are this method's, and aren't known to be a real contact's.", "properties": {}}, "notes": ["with one cell, the barrier is that of the arrangement found, and another search could give a different one", "on this polar face the barrier is rough, as the potential's slope in the semiconductor's middle is followed in a straight line to the face", "every interface is clean and at 0 K; the search lets the outer 3 to 4 Å of each crystal mix, which for a reactive metal can take up most or all of the contact, as that may be only 11 Å thick", "the search is short and can miss the lowest arrangement, and the barriers have no image lowering or band bending", "the k-mesh is shifted to leave out the zone's centre, so states at a band's very edge aren't sampled; a negative barrier means that the Fermi level lies in the band, and its size is rough", "VASP supplied the band edges' small steps from the k-mesh to the true extrema, and the spin–orbit shift", "the search could add or remove outer atoms, so the element that meets the contact needn't be the one that usually ends this face"], "electron_barrier_eV": 1.75, "hole_barrier_eV": 1.15, "hse06_band_gap_eV": 2.91, "interface_energy_J_per_m2": 1.59, "interface_energy_with_no_reservoir_J_per_m2": 2.48, "values_are": "means over the cells", "cells_without_a_result": 0, "barrier_standard_error_eV": 0.27, "barrier_standard_error_is": "from the 0.27 eV by which such a contact's cells usually scatter", "chemical_potentials_against_the_elements_eV": {"Si": -0.36, "C": -0.36, "Ta": -1.5, "Ir": -0.5}, "cells": [{"contact_face": "(100)", "contact_strains_percent": [0.4, -3.3], "area_angstrom2": 73.8, "formula": "C72Ir55Si81Ta15", "electron_barrier_eV": 1.75, "hole_barrier_eV": 1.15, "interface_energy_J_per_m2": 1.59, "rough_electron_barrier_at_the_opposite_face_eV": 0.52, "k_mesh": [6, 2, 1], "largest_force_eV_per_angstrom": 0.037, "relaxation_settled": true, "thickest_mixed_layer_angstrom": 0.0, "contact_atoms": 70, "contact_atoms_over_3.6_angstrom_from_the_semiconductors": 43, "structure_from_the_learned_potential": {"lattice_angstrom": [[0.0, 5.329, 0.0], [-13.845, -2.664, 0.0], [5.328, -1.242, 35.842]], "species": ["Ir", "Ir", "Ir", "Ta", "Ir", "Ir", "Ta", "Ta", "Ta", "Ta", "Ir", "Ir", "Ir", "Ir", "Ir", "Ir", "Ir", "Ir", "Ir", "Ir", "Si", "Si", "Si", "Si", "Si", "Si", "Si", "Si", "Si", "C", "C", "C", "C", "C", "C", "C", "C", "C", "Si", "Si", "Si", "Si", "Si", "Si", "Si", "Si", "Si", "C", "C", "C", "C", "C", "C", "C", "C", "C", "Si", "Si", "Si", "Si", "Si", "Si", "Si", "Si", "Si", "C", "C", "C", "C", "C", "C", "C", "C", "C", "Si", "Si", "Si", "Si", "Si", "Si", "Si", "Si", "Si", "C", "C", "C", "C", "C", "C", "C", "C", "C", "Si", "Si", "Si", "Si", "Si", "Si", "Si", "Si", "Si", "C", "C", "C", "C", "C", "C", "C", "C", "C", "Si", "Si", "Si", "Si", "Si", "Si", "Si", "Si", "Si", "C", "C", "C", "C", "C", "C", "C", "C", "C", "Si", "Si", "Si", "Si", "Si", "Si", "Si", "Si", "Si", "C", "C", "C", "C", "C", "C", "C", "C", "C", "Si", "Si", "Si", "Si", "Si", "Si", "Si", "Si", "Si", "C", "C", "C", "C", "C", "C", "C", "C", "C", "Si", "Si", "Si", "Si", "Si", "Si", "Si", "Si", "Si", "Ir", "Ir", "Ir", "Ir", "Ir", "Ir", "Ir", "Ir", "Ir", "Ir", "Ta", "Ta", "Ta", "Ta", "Ta", "Ir", "Ir", "Ir", "Ir", "Ir", "Ir", "Ir", "Ir", "Ir", "Ir", "Ir", "Ir", "Ir", "Ir", "Ir", "Ta", "Ta", "Ta", "Ta", "Ta", "Ir", "Ir", "Ir", "Ir", "Ir", "Ir", "Ir", "Ir", "Ir", "Ir", "Ir", "Ir", "Ir", "Ir", "Ir"], "cartesian_positions_angstrom": [[-12.621, 1.759, -13.347], [-4.3, 4.421, -13.348], [-1.539, 1.759, -13.292], [-9.869, 1.757, -13.329], [-9.796, -0.906, -13.286], [-7.127, 1.76, -13.285], [-7.052, -0.906, -13.33], [-1.539, 4.422, -13.324], [-12.594, -0.903, -13.313], [-4.329, 1.76, -13.312], [-11.23, 3.078, -11.355], [-5.696, 0.413, -11.358], [-11.224, 0.442, -11.345], [-5.698, 3.106, -11.341], [-2.972, 0.416, -11.33], [-0.109, 0.418, -11.332], [-2.97, 3.105, -11.317], [-0.105, 3.103, -11.316], [-8.456, 0.427, -11.179], [-8.468, 3.093, -11.184], [-1.537, 4.425, -9.843], [-4.388, 4.434, -9.84], [-12.535, 1.769, -9.84], [-10.18, -0.914, -9.786], [-6.744, 1.748, -9.785], [-7.181, -0.917, -9.752], [-9.74, 1.75, -9.753], [-0.397, 1.754, -9.496], [-2.679, 1.753, -9.496], [-12.349, 1.773, -7.925], [-4.574, 4.437, -7.925], [-6.246, 1.763, -7.922], [-10.677, -0.9, -7.923], [-1.54, 4.433, -7.904], [-9.313, 1.767, -7.893], [-7.61, -0.899, -7.894], [-13.814, -0.89, -7.731], [-3.108, 1.774, -7.732], [-4.672, 2.664, -7.272], [-12.251, 0.001, -7.272], [-6.115, 0.004, -7.246], [-10.808, 2.669, -7.247], [-9.182, -0.002, -7.251], [-7.741, 2.663, -7.25], [-0.006, 5.306, -7.208], [-3.072, -0.022, -7.207], [-1.539, 2.679, -7.152], [-12.279, 0.003, -5.368], [-9.211, 0.001, -5.362], [-10.785, 2.669, -5.359], [-6.14, 0.005, -5.358], [-7.714, 2.666, -5.361], [-3.075, -0.013, -5.331], [-4.644, 2.667, -5.368], [-0.005, -0.013, -5.331], [-1.539, 2.675, -5.296], [0.015, 1.778, -4.715], [-10.757, -0.885, -4.719], [-12.305, 1.771, -4.711], [-7.683, -0.887, -4.718], [-9.24, 1.778, -4.719], [-4.618, 4.435, -4.711], [-6.167, 1.779, -4.719], [-1.539, 4.444, -4.688], [-3.092, 1.778, -4.714], [0.0, 1.776, -2.831], [-10.768, -0.888, -2.831], [-12.307, 1.776, -2.831], [-7.692, -0.888, -2.831], [-9.23, 1.776, -2.831], [-4.615, 4.441, -2.831], [-6.153, 1.776, -2.831], [-1.538, 4.441, -2.831], [-3.077, 1.776, -2.831], [-1.538, 0.888, -2.204], [-12.307, -1.776, -2.204], [0.0, 3.553, -2.204], [-9.23, -1.776, -2.204], [-10.768, 0.888, -2.204], [-6.153, 3.553, -2.204], [-7.692, 0.888, -2.204], [-3.077, 3.553, -2.204], [-4.615, 0.888, -2.204], [-1.538, 0.888, -0.317], [-12.307, -1.776, -0.317], [0.0, 3.553, -0.317], [-9.23, -1.776, -0.317], [-10.768, 0.888, -0.317], [-6.153, 3.553, -0.317], [-7.692, 0.888, -0.317], [-3.077, 3.553, -0.317], [-4.615, 0.888, -0.317], [-12.307, 0.0, 0.314], [-9.23, 0.0, 0.314], [-10.768, 2.664, 0.314], [-6.153, 0.0, 0.314], [-7.692, 2.664, 0.314], [-3.077, 0.0, 0.314], [-4.615, 2.664, 0.314], [0.0, 0.0, 0.314], [-1.538, 2.664, 0.314], [-12.307, 0.0, 2.206], [-9.23, 0.0, 2.206], [-10.768, 2.664, 2.206], [-6.153, 0.0, 2.206], [-7.692, 2.664, 2.206], [-3.077, 0.0, 2.206], [-4.615, 2.664, 2.206], [0.0, 0.0, 2.206], [-1.538, 2.664, 2.206], [-1.538, 0.888, 2.831], [-12.307, -1.776, 2.831], [0.0, 3.553, 2.831], [-9.23, -1.776, 2.831], [-10.768, 0.888, 2.831], [-6.153, 3.553, 2.831], [-7.692, 0.888, 2.831], [-3.077, 3.553, 2.831], [-4.615, 0.888, 2.831], [-1.538, 0.889, 4.716], [-12.307, -1.775, 4.716], [-0.001, 3.554, 4.717], [-9.229, -1.775, 4.716], [-10.768, 0.89, 4.716], [-6.154, 3.553, 4.718], [-7.692, 0.89, 4.716], [-3.076, 3.553, 4.718], [-4.615, 0.889, 4.716], [-0.001, 1.777, 5.35], [-10.768, -0.887, 5.348], [-12.307, 1.778, 5.348], [-7.692, -0.886, 5.35], [-9.23, 1.778, 5.35], [-4.615, 4.442, 5.35], [-6.154, 1.776, 5.35], [-1.539, 4.443, 5.351], [-3.076, 1.775, 5.351], [-12.306, 1.781, 7.231], [-10.77, -0.886, 7.231], [-13.848, -0.888, 7.233], [-9.228, 1.778, 7.233], [-7.692, -0.885, 7.235], [-3.076, 1.774, 7.235], [-6.154, 1.774, 7.234], [-1.539, 4.444, 7.236], [-4.615, 4.445, 7.235], [-4.615, 2.667, 7.862], [-12.309, 0.003, 7.862], [-10.766, 2.666, 7.866], [-7.69, 2.669, 7.869], [-1.54, 2.669, 7.869], [-9.233, 0.002, 7.872], [-13.844, 2.664, 7.873], [-6.154, -0.003, 7.876], [-3.077, -0.003, 7.881], [-4.614, 2.665, 9.738], [-12.316, 0.001, 9.744], [-1.544, 2.672, 9.754], [-7.684, 2.671, 9.755], [-10.762, 2.664, 9.754], [-9.244, 0.003, 9.763], [-13.836, 2.664, 9.768], [-6.16, -0.007, 9.776], [-3.078, -0.007, 9.785], [-6.149, 1.781, 10.402], [-3.079, 1.785, 10.404], [-13.848, -0.879, 10.406], [-9.224, 1.783, 10.419], [-10.776, -0.893, 10.423], [-12.302, 1.762, 10.439], [-7.705, -0.894, 10.453], [-1.528, 4.43, 10.467], [-4.618, 4.407, 10.469], [-3.131, 4.497, 12.668], [-5.875, -0.817, 12.675], [-0.414, 4.471, 12.693], [-11.488, 1.868, 12.713], [-8.608, -0.865, 12.712], [-11.39, -0.797, 12.731], [-8.714, 1.804, 12.741], [-0.335, 1.812, 12.75], [-5.925, 1.849, 12.757], [-3.126, 1.836, 12.765], [-4.518, 0.49, 14.597], [-1.749, 3.206, 14.599], [-12.827, -2.159, 14.612], [-7.287, 3.197, 14.611], [-10.054, 0.511, 14.615], [-12.818, 0.511, 14.621], [-4.52, 3.175, 14.622], [-10.057, 3.175, 14.625], [-7.286, 0.516, 14.63], [-1.745, 0.518, 14.631], [-0.362, 4.513, 16.622], [-11.447, -0.819, 16.618], [-5.904, -0.817, 16.625], [-3.137, 1.848, 16.602], [-8.667, 1.848, 16.614], [-3.131, 4.512, 16.621], [-0.363, 1.849, 16.611], [-8.67, -0.816, 16.623], [-5.895, 1.847, 16.61], [-11.436, 1.844, 16.621], [-1.754, 3.176, 18.558], [-12.824, -2.146, 18.561], [-7.287, 3.177, 18.561], [-4.512, 0.523, 18.558], [-10.055, 0.517, 18.569], [-1.75, 0.513, 18.577], [-12.831, 0.516, 18.586], [-7.279, 0.513, 18.586], [-4.516, 3.183, 18.579], [-10.055, 3.179, 18.574], [-0.379, 4.515, 20.556], [-11.437, -0.819, 20.547], [-5.888, -0.817, 20.556], [-3.134, 1.849, 20.552], [-8.675, 1.851, 20.548], [-3.131, 4.513, 20.554], [-0.377, 1.846, 20.556], [-8.672, -0.819, 20.548], [-5.887, 1.851, 20.557], [-11.436, 1.852, 20.55]]}, "structure_relaxed_in_r2scan": {"lattice_angstrom": [[0.0, 5.329, 0.0], [-13.845, -2.664, 0.0], [5.326, -1.264, 35.833]], "species": ["Ir", "Ir", "Ir", "Ta", "Ir", "Ir", "Ta", "Ta", "Ta", "Ta", "Ir", "Ir", "Ir", "Ir", "Ir", "Ir", "Ir", "Ir", "Ir", "Ir", "Si", "Si", "Si", "Si", "Si", "Si", "Si", "Si", "Si", "C", "C", "C", "C", "C", "C", "C", "C", "C", "Si", "Si", "Si", "Si", "Si", "Si", "Si", "Si", "Si", "C", "C", "C", "C", "C", "C", "C", "C", "C", "Si", "Si", "Si", "Si", "Si", "Si", "Si", "Si", "Si", "C", "C", "C", "C", "C", "C", "C", "C", "C", "Si", "Si", "Si", "Si", "Si", "Si", "Si", "Si", "Si", "C", "C", "C", "C", "C", "C", "C", "C", "C", "Si", "Si", "Si", "Si", "Si", "Si", "Si", "Si", "Si", "C", "C", "C", "C", "C", "C", "C", "C", "C", "Si", "Si", "Si", "Si", "Si", "Si", "Si", "Si", "Si", "C", "C", "C", "C", "C", "C", "C", "C", "C", "Si", "Si", "Si", "Si", "Si", "Si", "Si", "Si", "Si", "C", "C", "C", "C", "C", "C", "C", "C", "C", "Si", "Si", "Si", "Si", "Si", "Si", "Si", "Si", "Si", "C", "C", "C", "C", "C", "C", "C", "C", "C", "Si", "Si", "Si", "Si", "Si", "Si", "Si", "Si", "Si", "Ir", "Ir", "Ir", "Ir", "Ir", "Ir", "Ir", "Ir", "Ir", "Ir", "Ta", "Ta", "Ta", "Ta", "Ta", "Ir", "Ir", "Ir", "Ir", "Ir", "Ir", "Ir", "Ir", "Ir", "Ir", "Ir", "Ir", "Ir", "Ir", "Ir", "Ta", "Ta", "Ta", "Ta", "Ta", "Ir", "Ir", "Ir", "Ir", "Ir", "Ir", "Ir", "Ir", "Ir", "Ir", "Ir", "Ir", "Ir", "Ir", "Ir"], "cartesian_positions_angstrom": [[-12.61, 1.76, -13.342], [-4.311, 4.425, -13.343], [-1.539, 1.762, -13.301], [-9.869, 1.76, -13.352], [-9.801, -0.901, -13.3], [-7.122, 1.758, -13.301], [-7.053, -0.905, -13.352], [-1.538, 4.426, -13.311], [-12.606, -0.902, -13.326], [-4.317, 1.762, -13.327], [-11.217, 3.079, -11.358], [-5.706, 0.414, -11.351], [-11.21, 0.448, -11.33], [-5.711, 3.112, -11.338], [-2.971, 0.417, -11.307], [-0.106, 0.415, -11.302], [-2.976, 3.116, -11.298], [-0.101, 3.113, -11.301], [-8.456, 0.424, -11.191], [-8.466, 3.089, -11.174], [-1.539, 4.424, -9.852], [-4.406, 4.437, -9.839], [-12.516, 1.772, -9.839], [-10.221, -0.92, -9.774], [-6.701, 1.751, -9.774], [-7.22, -0.91, -9.76], [-9.702, 1.745, -9.759], [-0.421, 1.766, -9.48], [-2.657, 1.767, -9.48], [-12.34, 1.773, -7.928], [-4.582, 4.437, -7.928], [-6.254, 1.762, -7.914], [-10.668, -0.905, -7.914], [-1.539, 4.432, -7.914], [-9.314, 1.765, -7.896], [-7.607, -0.896, -7.896], [-13.792, -0.9, -7.726], [-3.13, 1.764, -7.725], [-4.679, 2.664, -7.272], [-12.243, -0.0, -7.272], [-6.118, 0.001, -7.244], [-10.803, 2.664, -7.244], [-9.18, 0.0, -7.249], [-7.743, 2.666, -7.25], [-0.002, 5.301, -7.212], [-3.075, -0.028, -7.212], [-1.539, 2.662, -7.175], [-12.274, 0.005, -5.363], [-9.208, 0.003, -5.358], [-10.784, 2.67, -5.354], [-6.138, 0.006, -5.354], [-7.715, 2.668, -5.358], [-3.073, -0.018, -5.332], [-4.648, 2.67, -5.363], [-0.003, -0.018, -5.332], [-1.538, 2.673, -5.308], [0.014, 1.775, -4.72], [-10.757, -0.885, -4.719], [-12.305, 1.771, -4.71], [-7.682, -0.885, -4.719], [-9.239, 1.779, -4.719], [-4.617, 4.436, -4.71], [-6.165, 1.78, -4.719], [-1.538, 4.438, -4.693], [-3.09, 1.775, -4.72], [0.0, 1.776, -2.831], [-10.768, -0.888, -2.831], [-12.307, 1.776, -2.831], [-7.692, -0.888, -2.831], [-9.23, 1.776, -2.831], [-4.615, 4.441, -2.831], [-6.153, 1.776, -2.831], [-1.538, 4.441, -2.831], [-3.077, 1.776, -2.831], [-1.538, 0.888, -2.204], [-12.307, -1.776, -2.204], [0.0, 3.553, -2.204], [-9.23, -1.776, -2.204], [-10.768, 0.888, -2.204], [-6.153, 3.553, -2.204], [-7.692, 0.888, -2.204], [-3.077, 3.553, -2.204], [-4.615, 0.888, -2.204], [-1.538, 0.888, -0.317], [-12.307, -1.776, -0.317], [0.0, 3.553, -0.317], [-9.23, -1.776, -0.317], [-10.768, 0.888, -0.317], [-6.153, 3.553, -0.317], [-7.692, 0.888, -0.317], [-3.077, 3.553, -0.317], [-4.615, 0.888, -0.317], [-12.307, 0.0, 0.314], [-9.23, 0.0, 0.314], [-10.768, 2.664, 0.314], [-6.153, 0.0, 0.314], [-7.692, 2.664, 0.314], [-3.077, 0.0, 0.314], [-4.615, 2.664, 0.314], [0.0, 0.0, 0.314], [-1.538, 2.664, 0.314], [-12.307, 0.0, 2.206], [-9.23, 0.0, 2.206], [-10.768, 2.664, 2.206], [-6.153, 0.0, 2.206], [-7.692, 2.664, 2.206], [-3.077, 0.0, 2.206], [-4.615, 2.664, 2.206], [0.0, 0.0, 2.206], [-1.538, 2.664, 2.206], [-1.538, 0.888, 2.831], [-12.307, -1.776, 2.831], [0.0, 3.553, 2.831], [-9.23, -1.776, 2.831], [-10.768, 0.888, 2.831], [-6.153, 3.553, 2.831], [-7.692, 0.888, 2.831], [-3.077, 3.553, 2.831], [-4.615, 0.888, 2.831], [-1.539, 0.889, 4.712], [-12.307, -1.772, 4.711], [-0.001, 3.555, 4.715], [-9.229, -1.773, 4.713], [-10.768, 0.892, 4.712], [-6.152, 3.554, 4.717], [-7.691, 0.89, 4.711], [-3.076, 3.554, 4.718], [-4.614, 0.89, 4.712], [-0.002, 1.778, 5.346], [-10.768, -0.884, 5.343], [-12.307, 1.782, 5.344], [-7.691, -0.884, 5.348], [-9.228, 1.779, 5.344], [-4.614, 4.446, 5.35], [-6.153, 1.776, 5.347], [-1.538, 4.445, 5.351], [-3.076, 1.775, 5.349], [-12.306, 1.784, 7.224], [-10.769, -0.882, 7.222], [-13.847, -0.885, 7.228], [-9.226, 1.781, 7.225], [-7.693, -0.882, 7.234], [-3.076, 1.774, 7.232], [-6.152, 1.775, 7.229], [-1.537, 4.447, 7.239], [-4.614, 4.448, 7.235], [-4.614, 2.669, 7.86], [-12.308, 0.007, 7.857], [-10.765, 2.671, 7.858], [-7.688, 2.672, 7.864], [-1.54, 2.671, 7.866], [-9.235, 0.008, 7.867], [-13.839, 2.67, 7.875], [-6.154, -0.001, 7.878], [-3.076, -0.001, 7.884], [-4.612, 2.674, 9.73], [-12.317, 0.019, 9.734], [-1.546, 2.687, 9.749], [-7.676, 2.689, 9.75], [-10.751, 2.683, 9.741], [-9.252, 0.026, 9.764], [-13.822, 2.686, 9.782], [-6.161, 0.009, 9.788], [-3.076, 0.009, 9.804], [-6.145, 1.796, 10.399], [-3.081, 1.804, 10.4], [-13.846, -0.854, 10.4], [-9.22, 1.806, 10.404], [-10.786, -0.882, 10.411], [-12.28, 1.774, 10.424], [-7.717, -0.878, 10.435], [-1.517, 4.44, 10.454], [-4.621, 4.41, 10.462], [-3.133, 4.487, 12.69], [-5.878, -0.818, 12.688], [-0.418, 4.436, 12.704], [-11.493, 1.877, 12.716], [-8.618, -0.902, 12.71], [-11.402, -0.791, 12.732], [-8.699, 1.769, 12.737], [-0.357, 1.779, 12.75], [-5.916, 1.842, 12.76], [-3.127, 1.821, 12.767], [-4.52, 0.481, 14.592], [-1.748, 3.175, 14.586], [-12.829, -2.174, 14.598], [-7.291, 3.17, 14.588], [-10.056, 0.495, 14.597], [-12.822, 0.492, 14.627], [-4.52, 3.165, 14.624], [-10.059, 3.158, 14.628], [-7.288, 0.496, 14.633], [-1.751, 0.493, 14.64], [-0.364, 4.494, 16.617], [-11.445, -0.84, 16.614], [-5.905, -0.838, 16.615], [-3.139, 1.829, 16.608], [-8.67, 1.832, 16.614], [-3.137, 4.491, 16.615], [-0.363, 1.83, 16.611], [-8.671, -0.832, 16.618], [-5.902, 1.827, 16.61], [-11.442, 1.823, 16.616], [-1.758, 3.157, 18.548], [-12.817, -2.166, 18.552], [-7.297, 3.159, 18.552], [-4.512, 0.501, 18.548], [-10.057, 0.497, 18.556], [-1.75, 0.495, 18.573], [-12.83, 0.498, 18.585], [-7.283, 0.496, 18.583], [-4.522, 3.162, 18.576], [-10.058, 3.161, 18.571], [-0.376, 4.496, 20.544], [-11.437, -0.835, 20.55], [-5.894, -0.837, 20.545], [-3.135, 1.829, 20.543], [-8.677, 1.83, 20.552], [-3.134, 4.494, 20.543], [-0.376, 1.828, 20.545], [-8.679, -0.835, 20.551], [-5.894, 1.83, 20.546], [-11.435, 1.83, 20.553]]}}], "notes_on_the_results": {"notes": ["the search could add or remove atoms at the chemical potentials given, as if from a reservoir, and the interface energy includes what that gained; had the two crystals been their only source, with pure elements left over, the same cells would give 2.48 J/m², or less if those elements reacted in turn"]}, "run_times": ["structure search with the learned potential PET-MAD, 3 runs (80 to 223 atoms): 521 to 1,530 s each on 16 vCPUs (AMD EPYC).", "r²SCAN relaxation in our DFT code (223 atoms): 636 s on 16 vCPUs (AMD EPYC).", "r²SCAN single point in our DFT code (223 atoms): 1,051 s on 16 vCPUs (AMD EPYC)."]}